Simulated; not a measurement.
{"formula": "Co5Ru", "space_group": "Amm2", "property": "orbital make-up of the electronic states", "method": {"name": "r²SCAN, with Löwdin's projections of the states", "program": "our DFT code", "known_error": "In our tests on 61 crystals, our DFT code and VASP agreed within 0.05 eV on a centre and 1 point on a share nine times in ten, but another choice of orbitals often changes a share by 10 to 60% of itself, and typically moves a centre by 0.1 eV, or by 0.3 for an early metal's d and 0.7 for a metal's p."}, "notes": ["Our DFT code projects the states on free atoms' orbitals, made orthogonal by Löwdin's method, and our own script averages over energy, so counts and shares are approximate.", "A shell's centre is the mean energy of the middle 80% of its filled states, over all its element's atoms, and its marks are the means around their 10% and 90% points. Its count includes its share of the bonds, so a formally empty shell has one too.", "Energies are from the Fermi level, and states are counted down to −12 eV. A shell may have gaps between its marks, so its centre is a mean and needn't be a level. Weight in a distant band can pull a mark far out, and the centre too.", "Densities of states are of both spins, and are converged to about 5%, except beside narrow peaks and in dips. Those at the Fermi level are averaged over about 0.1 eV, so beside a steep edge they take in its tail.", "The rest of the states lies in shells that aren't named, such as most elements' outer s, or in no orbital, as between the atoms. Most metals' empty p shells aren't projected on, so their neighbours' counts and shares take in part of that weight.", "The remaining notes are on the crystal's structure and ground state.", "r²SCAN puts the magnetic metals Cr, Fe and Co too low in energy beside many of their compounds, so one that has been made can seem unstable, most of all where that element is among its competing phases.", "r²SCAN can give a metal moments that are too large, or that the real one lacks, and can choose the wrong order."], "structure": {"cell": {"a": 4.102, "b": 2.52, "c": 13.073}, "sites": [["Co", "2a", 0, 0, 0], ["Co", "2a", 0, 0, 0.3261], ["Co", "2a", 0, 0, 0.6616], ["Co", "2b", 0.5, 0, 0.1156], ["Co", "2b", 0.5, 0, 0.7723], ["Ru", "2b", 0.5, 0, 0.4436]], "relaxed_in": "r²SCAN", "starting_structure": "a calculated one from the Alexandria database"}, "values": {"filled_shells": {"Co 3d": {"electrons_per_atom": 7.7, "centre_eV": -2.65, "lower_mark_eV": -4.8, "upper_mark_eV": -0.7}, "Ru 4d": {"electrons_per_atom": 7.4, "centre_eV": -3.16, "lower_mark_eV": -5.5, "upper_mark_eV": -0.6}}, "states_at_the_fermi_level_per_eV_per_atom": 0.8, "mean_states_per_eV_per_atom_in_ranges_from_the_fermi_level": {"−1.5 to 0 eV": 1.38, "−0.3 to 0 eV": 0.93, "0 to 0.3 eV": 0.87, "0 to 1.5 eV": 1.08}, "shares_at_the_fermi_level_percent": {"Co 3d": 72, "Ru 4d": 18, "the rest": 10}, "states_at_the_fermi_level_per_eV_per_atom_of_its_element": {"Co 3d": 0.69, "Ru 4d": 0.88}}, "ground_state": {"method": "r²SCAN", "program": "our DFT code", "energy_above_hull_meV_per_atom": 125, "magnetic_order": "ferromagnetic"}, "notes_on_the_results": {"notes": ["Within 1.5 eV of the Fermi level the density of states, per eV and atom and averaged over about 0.1 eV, is highest (1.72) at +1.40 eV. Within 1.5 eV of the Fermi level it is lowest (0.80) at the Fermi level."]}, "run_times": {"this_property": ["Our DFT code, r²SCAN single point with density of states (6 atoms, 1,764 k-points, 10,816-point k-mesh for the density of states, spin-polarised): 2.2 min on 16 vCPUs (AMD EPYC)."]}}